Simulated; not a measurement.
{"formula": "Sr2PtIrO6", "space_group": "C2/m", "property": "Mössbauer parameters", "of": {"nucleus": "193Ir"}, "method": {"name": "r²SCAN", "program": "dft", "known_error": "These runs use the DFT code's usual PAW data, as the ground state did."}, "notes": ["The hyperfine field rests on the calculated magnetic order, leaves out its orbital and dipolar parts, which can be as large, and isn't given as a value. It has hardly been tested at this nucleus, and may be several times off.", "Spin–orbit coupling is left out, which can move the gradients at and beside Pt and Ir. In our tests it moved some heavy elements' by next to nothing, and Bi's in Bi₂Se₃ by over half.", "The gradients are those of the magnetic state, whose order, uneven filling of the orbitals or slight distortion can give a site a gradient or an asymmetry that the structure's symmetry forbids.", "The gradient at Ir depends on how its open d shell is filled, which spin–orbit coupling, left out here, can change. In our tests on four salts of Fe with nearly degenerate d orbitals, the splittings were mostly 1.6 to 3 times too large.", "The remaining notes are on the crystal's structure and ground state.", "The ground state's two gaps alone don't show whether spin–orbit coupling has inverted the bands.", "With spin–orbit coupling a gap in r²SCAN is usually too narrow, unless the bands are inverted, so it needn't be nearer the real one than the gap without.", "The magnetic orders were compared without spin–orbit coupling, which is strong on Ir, and can change which is lowest.", "r²SCAN can choose the wrong magnetic order, or give one to a crystal that really has none."], "caution": "The crystal's structure or ground state is in some doubt; see the notes after the results.", "structure": {"cell": {"a": 10.709, "b": 5.384, "c": 4.956, "beta": 108.01}, "sites": [["Sr", "4i", 0.2282, 0, 0.713], ["Pt", "2a", 0, 0, 0], ["Ir", "2d", 0, 0.5, 0.5], ["O", "4i", 0.3302, 0, 0.2305], ["O", "8j", 0.0747, 0.2473, 0.3046]], "relaxed_in": "r²SCAN", "starting_structure": "a calculated one from the Alexandria database"}, "values": {"sites": {"Ir": {"isomer_shift_mm_per_s": 0.39, "quadrupole_splitting_mm_per_s": -3.25, "Vzz_1e21_V_per_m2": -21.1, "asymmetry": 0.03, "Vzz_axis": "towards a neighbouring O", "contact_hyperfine_field_T": null}}}, "ground_state": {"method": "r²SCAN", "program": "dft", "energy_above_hull_meV_per_atom": 35, "magnetic_order": "antiferromagnetic"}, "notes_on_the_results": {"notes": ["The parameters are for atoms at rest. Velocities are for the γ ray of 73 keV. The splitting has the sign of eQVzz, for the ground level's tabulated quadrupole moment Q of +751 mb (Stone, IAEA, INDC(NDS)-0833, 2021).", "At Ir the calculation gives a contact hyperfine field of size 77.6 T.", "By Löwdin's projections in the DFT code, Ir's d orbitals hold 6.64 electrons, and dxy + dx²−y² − (dxz + dyz)/2 − dz² is +0.13, with z along the axis of Vzz. These counts move charge from anions to cations, so they compare only between sites with like neighbours, and to about 0.03 electron. A positive imbalance makes Vzz more positive, but uneven p orbitals, which aren't counted, often outweigh it.", "The isomer shift is against Ir metal, from the density at the nucleus by a straight line that is fitted to the measured shifts of 7 sites. So few sites make the known error itself unsure, and five of them are complex ions, which we calculated in salts of our own choice.", "The remaining notes are on the crystal's structure and ground state.", "Without a U, the gap in r²SCAN of a compound with moments on an open d shell can be several times too narrow."]}, "run_times": {"this_property": ["r²SCAN single point with electric field gradients (20 atoms, 320 k-points, spin-polarised): 49 s on 16 vCPUs (Intel Xeon).", "r²SCAN single point (20 atoms, 320 k-points, spin-polarised): 43 s on 16 vCPUs (AMD EPYC).", "Together these used 25 vCPU-minutes."]}}